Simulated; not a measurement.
{"formula": "Rb2LiFeCl6", "space_group": "Fm-3m", "property": "effective masses", "method": {"name": "r²SCAN+U without spin–orbit coupling or phonons, as the bare bands' conductivity masses, averaged over each edge's carriers at 300 K", "program": "The DFT code and BoltzTraP2 26.3.1"}, "notes": ["The distance to the next band is the least at one k-point, among the states within 0.1 eV of the edge.", "The masses are averaged over magnetic domains.", "The moments are held in their order, which a real crystal may have lost at 300 K. Another order, even of nearly the same energy, can halve or double a heavy mass.", "These masses can depend strongly on the U, and with the same U two codes differed by a quarter in one of our tests. Real carriers in such a crystal may hop as small polarons, which are left out.", "The remaining notes are on the crystal's structure and ground state.", "In our tests on five chlorides and bromides, the gap in r²SCAN with a U was up to 1.5 eV too narrow.", "r²SCAN+U can choose the wrong magnetic order, or give one to a crystal that really has none."], "caution": "Some of these results are doubtful; see the notes after them.", "values": {"electron_mass_mₑ": 11, "electron_density_of_states_mass_mₑ": 8.9, "effective_density_of_conduction_states_at_300_K_per_cm3": 6.7e+20, "distance_to_the_next_conduction_band_of_its_spin_eV": 0.0, "hole_mass_mₑ": 1.9, "hole_density_of_states_mass_mₑ": 3.6, "effective_density_of_valence_states_at_300_K_per_cm3": 1.7e+20, "distance_to_the_next_valence_band_of_its_spin_eV": 0.0}, "structure": {"cell": {"a": 9.951}, "sites": [["Rb", "8c", 0.25, 0.25, 0.25], ["Li", "4a", 0, 0, 0], ["Fe", "4b", 0.5, 0.5, 0.5], ["Cl", "24e", 0.2589, 0, 0]], "relaxed_in": "r²SCAN+U (U = 2.5 eV on Fe)", "starting_structure": "a calculated one from the Open Quantum Materials Database"}, "ground_state": {"method": "r²SCAN+U", "program": "dft", "energy_above_hull_meV_per_atom": 0, "magnetic_order": "antiferromagnetic"}, "notes_on_the_results": {"notes": ["The magnetic cell is twice as large as the crystal's primitive cell. That folds the bands, so the next band can be the same one, brought from another wavevector."], "on_the_method": {"known_error": "We have no test on magnets or on bands as narrow as its electrons', whose masses depend strongly on the functional and the U, and whose real carriers often hop as small polarons."}}, "run_times": {"this_property": ["r²SCAN+U single point with band energies, 6 runs (20 atoms, 108 k-points, spin-polarised): from 12 s (bands at 1 k-point) to 2.0 min (bands at 320 k-points) on 16 vCPUs, summing to 6.8 min.", "BoltzTraP2, band interpolation and Boltzmann transport (20 atoms, 28 bands, 350 irreducible k-points): 5 s on 4 vCPUs (AMD EPYC).", "Together these used 1.8 vCPU-hours."]}}